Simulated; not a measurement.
{"formula": "Ga2Te5", "space_group": "I4/m", "property": "a calculation that gave no result", "of": {"calculation": "a search for hops corrected by DFT", "settings": {"ion": "Te", "by": "interstitial", "charge": 0, "directions": 1}}, "method": {"name": "a search for hops corrected by DFT, for the crystal as relaxed in r²SCAN+rVV10", "program": "UPET 0.3.1, and the DFT code"}, "notes": ["The remaining notes are on the crystal's structure and ground state.", "Without spin–orbit coupling, a narrow gap in r²SCAN+rVV10 of a compound of Sb, Te, Hg or Tl can be too wide as well as too narrow."], "caution": "The crystal's structure or ground state is in some doubt; see the notes after the results.", "structure": {"cell": {"a": 8.004, "c": 6.862}, "sites": [["Ga", "4d", 0, 0.5, 0.25], ["Te", "2a", 0, 0, 0], ["Te", "8h", 0.1855, 0.3303, 0]], "relaxed_in": "r²SCAN+rVV10", "starting_structure": "a calculated one from the Materials Project"}, "ground_state": {"method": "r²SCAN+rVV10", "program": "dft", "energy_above_hull_meV_per_atom": 0, "magnetic_order": "none"}, "notes_on_the_results": {"notes": ["No barrier is given for interstitial Te in a neutral cell, since DFT didn't settle the saddle in 10 steps from the learned potential's structure. The search ran in the learned potential PET-MAD, in a supercell of 56 atoms that repeats every 13.2 Å, with the crystal's lattice held. The supercell is neutral, but its interstitial may pass charge to the crystal's bands, and a real one may be charged. As the potential relaxes it in this supercell, without DFT, the interstitial can rest in several forms. Form A is at (0.50, 0.50, 0.00), with 8 Ga at 4.41 Å, 4 Te at 2.99 Å and 2 more Te at 3.65 Å. Form B, which is 0.38 eV higher, is a pair of Te atoms 2.67 Å apart that share one Te2 site. Form C, which is 0.77 eV higher, is a pair of Te atoms 2.73 Å apart that share one Te1 site. In r²SCAN+rVV10, form A is the lowest, and form C is 0.24 eV higher. Energies are counted from the interstitial's lowest form, and the potential's values, in the same supercell, are in brackets. Those, and the lengths of the hops, come from structures that the potential relaxed and DFT didn't. The interstitial's hops calculated in r²SCAN+rVV10 are one from form A to form C, in which 2 atoms move together, by 2.37 and 1.42 Å, with its saddle at 0.34 eV (0.83); one from form A to form C, in which 2 atoms move together, by 2.47 and 1.42 Å, at 1.24 eV (0.80). DFT's steps broke off before they had settled the saddle at 0.34 eV and the saddle at 1.24 eV, so each of those energies is only the last step's, and is no result. The potential's own energies, on structures that it relaxed and DFT didn't, give 0.83 eV in this supercell. DFT has no energy for the saddle that limits the path, and each figure that it has comes from a run that broke down, so it is no result. For such a defect a potential can be much farther from DFT than for a simple ion in a salt. In the supercell the potential has 0.80 eV for the saddle that limits its own easiest path, and on the same structures, with no atom moved, a second potential, PET-OMat, has 0.82 eV.", "The remaining notes are on the crystal's structure and ground state.", "Only estimates put some other structures of this formula higher, so one may still be lower. They rest on stored DFT results in the DFT code's r²SCAN, shifted by a fit to the scale of the DFT code's r²SCAN+rVV10. Only the shift depends on structures that a learned potential relaxed."]}, "run_times": {"this_calculation": ["The learned potential PET-MAD, relaxations and nudged elastic bands for an interstitial's hops (57 atoms, at least 21 paths, minima and saddles relaxed again with 225 atoms): 18 min on 16 vCPUs (Intel Xeon).", "The learned potential PET-MAD, finite-difference Hessian to precondition DFT's steps, 4 runs (57 atoms): 39 to 40 s each on 4 vCPUs (AMD EPYC), summing to 2.6 min.", "r²SCAN+rVV10 single point, 28 runs (57 atoms, 1 k-point, spin-polarised): 19 to 78 s each on 16 vCPUs, summing to 15 min.", "Together these used 9.0 vCPU-hours."]}}